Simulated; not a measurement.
{"property": "formation energy and charge levels of a defect in a 2D semiconductor or insulator", "host": "monolayer h-BN (honeycomb)", "formula": "BN", "defect": "an adatom of F", "symbol": "F_ad", "series": ["Adatoms on monolayer h-BN, with what is put in changing", "Monolayers with F as an adatom, with the host changing"], "method": "Plane-wave PAW DFT in our DFT code, on a free-standing monolayer that repeats only in its plane, with no symmetry and no vibrations. r²SCAN+rVV10 made 70 rough relaxations in a cell of 50 sites at one k-point, from different sites, remade bonds, random moves and net spins, and from the lowest neutral shapes among 120 relaxations in the learned potential PET-MAD and in another. r²SCAN+rVV10 relaxed the lowest few at each charge in the main cell of 162 sites at Γ, and HSE06, which has no dispersion here, relaxed the lowest few of those, and each charge's shape at the next. r²SCAN+rVV10 also tried HSE06's lowest. rev-vdW-DF2 relaxed only r²SCAN+rVV10's lowest, or failing that HSE06's. Each of these three functionals has its own lattice, which is held. Forces were brought under 0.025 eV/Å. The charges from −2 to +2 were tried. The screened hybrid is a single point on HSE06's structure. It is r²SCAN with a share of exact exchange that follows the sheet's calculated screening, from 18% at short range to 100% at long range. Spin–orbit coupling is only in the values that name it, which are single points with any moment along the normal. Each listed charge's lowest state in the main cell was tested by our DFT code's search for lower electronic states. A charged cell is corrected to a lone defect by our own form of the dielectric-slab correction (after Komsa and others, Phys. Rev. X 4, 031044), with r²SCAN+rVV10's static polarisabilities and the far atoms' potentials.", "lab_check_and_known_error": "This kind missed its lab check for levels, sites and ionisation energies, and passed it for the type of doping. The levels were measured by tunnelling in Mo and W dichalcogenides on substrates, while these sheets are free, and are themselves uncertain by 0.1 to 0.35 eV. With spin–orbit shifts added, HSE06's one-electron levels missed 21 measured depths by 0.30 eV on average (14% of the gap, against a mark of 10%), mostly by being shallower, and ordered 87% of clearly different pairs rightly. Its charge transition levels missed 12 by 0.29 eV (15%), the screened hybrid's by 0.27 (14%), and both ordered only 55% rightly. HSE06 had the measured type of doping in 24 of 26 cases, and the site, shape or spin in 10 of 14, some of them measured on thicker crystals, and two hosts' ionisation energies missed by 3% on average. Before doubtful measurements were set aside those were 25 of 29, 10 of 15 and, for three hosts, 6%. No formation energy was checked against a measurement. In r²SCAN+rVV10, and mostly in Mo and W dichalcogenides, a cell about twice as large moved formation energies and levels by 0.02 eV on average (under 1% of the mean energy or gap), though a shallow carrier's can move by 0.2. In that functional VASP repeated 49 formation energies to 0.02 eV on average (0.7% of their mean size), and 99 levels to under 0.01 eV (0.3% of the gap). In 59 cases from across this kind, a search with three times the starts found an HSE06 state that was over 0.1 eV lower (4% of a typical gap) at 10 of 195 charges, by up to 0.85 eV, though at none in a Mo or W dichalcogenide.", "definitions": "A defect counts as named while its guests stay near their sites and no other atom leaves its own by most of a bond. Other defects of the same atoms, such as swaps, weren't searched in full. Charge transition levels are thermodynamic, between the lowest shapes and spins found at each charge, and include the weakly screened energy of charging a sheet in vacuum. Of the band gaps, only the screened hybrid's and G₀W₀'s have that energy too, so a level just beyond another method's edge (a negative depth) can be inside a free sheet's gap. The screened hybrid's depths can be a few tenths of an eV too large, as its gap is mostly wider than G₀W₀'s and lacks spin–orbit coupling. A substrate or a dielectric would narrow the gap, and make donors and acceptors shallower. A carrier spreads over the cell if its mean weight on the outer half of the atoms is over 60% of that on all. A charge that is only such a carrier isn't counted, and a method that doesn't hold a charge has no value for its levels. A defect that is positive at mid-gap acts as a donor, and one that is negative as an acceptor, while a neutral one may still be a deep trap. There two charges are given where a level lies within 0.1 eV, and a neutral defect's spread carrier counts as given up. The screening length is 2π times the in-plane polarisability. One-electron levels are Kohn–Sham eigenvalues above that method's valence band, aligned by the far atoms with no charge correction. They're among the ten bands on either side of the last filled one, less those that spread over the cell. Without spin or spin–orbit coupling each holds two electrons. HSE06's solid reservoirs have r²SCAN+rVV10's cells, which are scaled to its own minimum unless they hold layers, chains or molecules. In a limit that is rich in one of the host's elements, the monolayer sets the other's, and no further compound is considered. A method in which the monolayer is unstable against its elements has no such limits. Heights count from the bent sheet, and nearest atoms are in Å from the defect's middle, with z along the normal. Moments are Hirshfeld's. A small v is a vacancy.", "notes": ["The bottom of this sheet's conduction band is a weakly bound state near the vacuum level, so depths from it are less sure.", "At the charge +2, HSE06 didn't hold a further hole at the defect.", "At the charge -2, r²SCAN+rVV10 didn't hold a further electron at the defect."], "host_values": {"lattice_constants_Å": {"HSE06": [2.495], "r²SCAN+rVV10": [2.499], "rev-vdW-DF2": [2.509]}, "bonds_in_HSE06_Å": {"B–N": [1.44]}, "band_gap_eV": {"HSE06": 5.67, "screened hybrid": 7.72, "r²SCAN+rVV10": 5.21, "rev-vdW-DF2": 4.36, "r²SCAN+rVV10 with spin–orbit coupling": 5.21, "G₀W₀ from r²SCAN, on HSE06's structure": 7.34}, "valence_band_from_the_vacuum_eV": {"HSE06": -6.57, "screened hybrid": -7.85, "r²SCAN+rVV10": -6.04, "rev-vdW-DF2": -5.97, "r²SCAN+rVV10 with spin–orbit coupling": -6.04}, "static_screening_length_in_r²SCAN+rVV10_Å": 8.6, "formation_energy_eV_per_formula_unit": {"HSE06": -2.67, "r²SCAN+rVV10": -2.69, "rev-vdW-DF2": -2.55}}, "formation_energy_when_neutral_eV": {"from F₂ gas": {"HSE06": -0.33, "r²SCAN+rVV10": -0.76, "rev-vdW-DF2": -0.85}}, "energy_released_as_the_free_neutral_atom_joins_the_sheet_eV": {"HSE06": 1.11, "r²SCAN+rVV10": 1.62, "rev-vdW-DF2": 2.03}, "charge_with_the_Fermi_level_at_mid_gap": {"HSE06": "-1", "screened hybrid": "-1", "r²SCAN+rVV10": "-1", "rev-vdW-DF2": "-1"}, "charges_stable_within_the_gap": {"HSE06": [0, -1], "screened hybrid": [1, 0, -1]}, "charge_transition_levels": [{"transition": "(+1/0)", "caution": "Some of these results are doubtful; see the notes after them.", "from_the_vacuum_eV": {"HSE06": -7.11, "screened hybrid": -7.65, "r²SCAN+rVV10": -6.53, "rev-vdW-DF2": -6.48, "r²SCAN+rVV10 with spin–orbit coupling": -6.53}, "above_the_valence_band_eV": {"HSE06": -0.54, "screened hybrid": 0.2, "r²SCAN+rVV10": -0.49, "rev-vdW-DF2": -0.51, "r²SCAN+rVV10 with spin–orbit coupling": -0.49}, "below_the_conduction_band_eV": {"HSE06": 6.21, "screened hybrid": 7.52, "r²SCAN+rVV10": 5.7, "rev-vdW-DF2": 4.87, "r²SCAN+rVV10 with spin–orbit coupling": 5.7}, "notes_on_the_results": {"caution": ["The defect overlaps its images, so this value depends on the cell's size. In r²SCAN+rVV10 it moves by -0.16 eV from Γ to the zone's boundary."]}}, {"transition": "(0/-1)", "from_the_vacuum_eV": {"HSE06": -5.22, "screened hybrid": -5.29, "r²SCAN+rVV10": -4.95, "rev-vdW-DF2": -4.96, "r²SCAN+rVV10 with spin–orbit coupling": -4.95}, "above_the_valence_band_eV": {"HSE06": 1.35, "screened hybrid": 2.55, "r²SCAN+rVV10": 1.09, "rev-vdW-DF2": 1.01, "r²SCAN+rVV10 with spin–orbit coupling": 1.09}, "below_the_conduction_band_eV": {"HSE06": 4.32, "screened hybrid": 5.17, "r²SCAN+rVV10": 4.12, "rev-vdW-DF2": 3.35, "r²SCAN+rVV10 with spin–orbit coupling": 4.12}}], "agreement_of_the_methods": "HSE06, r²SCAN+rVV10 and rev-vdW-DF2 agree on the sign of the formation energy from the elements, and span 0.52 eV, or 61% of the largest. HSE06, screened hybrid, r²SCAN+rVV10 and rev-vdW-DF2 agree on its charge at mid-gap. From the vacuum, the 4 functionals' (+1/0) levels span 1.17 eV, or 21% of HSE06's gap. From the vacuum, the 4 functionals' (0/-1) levels span 0.34 eV, or 6% of HSE06's gap.", "states": [{"charge": 1, "method": "HSE06", "net_spin_μB": 2, "structure": "One F lies 1.88 Å from the sheet's middle plane, in line with a site of B along the normal, with 1 B at 1.40 Å. The sheet bends by 0.4 Å across the cell.", "largest_moments_μB": ["N 0.30", "N 0.28", "N 0.27"], "Bader_charges_e": ["F -0.84"], "one_electron_levels_in_the_gap_eV": {"HSE06": ["0.28 (×2): down, empty, 83% on N, 15% on B"], "r²SCAN+rVV10 with spin–orbit coupling": ["0.17 (×2): empty"]}, "charge_correction_eV": 0.75, "nearest_atoms": ["F 0.00 0.00 2.25", "B -0.01 0.00 0.85", "N 1.25 -0.72 0.36", "N 0.00 1.45 0.36", "N -1.26 -0.72 0.35"]}, {"charge": 0, "method": "HSE06", "net_spin_μB": 1, "structure": "One F lies 1.84 Å from the sheet's middle plane, in line with a site of B along the normal, with 1 B at 1.43 Å. The sheet bends by 0.3 Å across the cell.", "largest_moments_μB": ["N 0.55", "F 0.06"], "Bader_charges_e": ["F -0.83"], "one_electron_levels_in_the_gap_eV": {"HSE06": ["0.04: down, filled, 87% on N, 12% on B", "0.10: down, filled, 87% on N, 12% on B", "0.86: down, empty, 77% on N, 18% on B, 6% on F"], "r²SCAN+rVV10 with spin–orbit coupling": ["0.08: filled", "0.13: filled", "0.23: filled", "0.29: empty"]}, "nearest_atoms": ["F 0.00 0.00 2.13", "B -0.22 0.12 0.72", "N 1.06 -0.62 0.20", "N -0.20 1.57 0.30", "N -1.46 -0.61 0.30"]}, {"charge": -1, "method": "HSE06", "net_spin_μB": 0, "structure": "One F lies 1.88 Å from the sheet's middle plane, in line with a site of B along the normal, with 1 B at 1.44 Å. The sheet bends by 0.4 Å across the cell.", "Bader_charges_e": ["F -0.88"], "one_electron_levels_in_the_gap_eV": {"HSE06": ["0.59: filled, 82% on N, 13% on B, 5% on F", "0.68 (×2): filled, 79% on N, 18% on B"], "r²SCAN+rVV10 with spin–orbit coupling": ["0.62 (×2): filled", "0.72 (×4): filled"]}, "charge_correction_eV": 0.94, "nearest_atoms": ["F 0.00 0.00 2.27", "B 0.00 0.00 0.83", "N 1.27 -0.73 0.37", "N -1.26 -0.73 0.37", "N 0.00 1.46 0.37"]}], "lowest_neutral_shapes_of_the_search": [{"method": "r²SCAN+rVV10, roughly, in the small cell", "above_the_lowest_eV": 0.0, "net_spin_μB": 1, "structure": "One F lies 1.86 Å from the sheet's middle plane, in line with a site of B along the normal, with 1 B at 1.42 Å. The sheet bends by 0.3 Å across the cell."}, {"method": "r²SCAN+rVV10, roughly, in the small cell", "above_the_lowest_eV": 0.57, "net_spin_μB": 1, "structure": "One F lies 2.02 Å from the sheet's middle plane, in line with a site of N along the normal, with 1 N at 2.08 Å and 1 B at 2.45 Å. No covalent bond's length joins the F to the sheet."}], "run_times": ["r²SCAN+rVV10 single point in our DFT code (50 atoms): 9 s on 4 vCPUs (AMD EPYC).", "r²SCAN+rVV10 rough relaxations of the search, up to eight in turn, in our DFT code, 13 runs (51 atoms): 109 to 2,040 s each on 4 vCPUs (AMD EPYC, Intel Xeon).", "relaxations with a learned potential, and not DFT (51 atoms): 16 s on one shared H100.", "relaxations with the learned potential PET-MAD, and not DFT (51 atoms): 212 s on 16 vCPUs (AMD EPYC).", "r²SCAN+rVV10 single point in our DFT code, 5 runs (162 to 163 atoms): 28 to 53 s each on 16 vCPUs (AMD EPYC).", "r²SCAN+rVV10 relaxation in our DFT code, 6 runs (163 atoms): 94 to 1,556 s each on 16 vCPUs (AMD EPYC, Intel Xeon).", "HSE06 single point in our DFT code (162 atoms): 16 s on one H200.", "HSE06 relaxation in our DFT code, 5 runs (163 atoms): 13 to 25 s each on one H200.", "HSE06 search for a lower electronic state in our DFT code, 3 runs (163 atoms): 25 to 30 s each on one H200.", "r²SCAN+rVV10 search for a lower electronic state in our DFT code, 3 runs (163 atoms): 99 to 141 s each on 16 vCPUs (AMD EPYC).", "screened hybrid single point in our DFT code (162 atoms): 33 s on one H200.", "screened hybrid single point with a search for a lower electronic state in our DFT code, 3 runs (163 atoms): 37 to 99 s each on one H200.", "rev-vdW-DF2 single point in our DFT code (162 atoms): 27 s on 16 vCPUs (AMD EPYC).", "rev-vdW-DF2 relaxation with a search for a lower electronic state in our DFT code, 3 runs (163 atoms): 70 to 181 s each on 16 vCPUs (AMD EPYC).", "r²SCAN+rVV10 spin–orbit single point in our DFT code (162 atoms): 14 s on one H200.", "r²SCAN+rVV10 spin–orbit single point with a search for a lower electronic state in our DFT code (163 atoms): 22 s on one H200.", "r²SCAN+rVV10 spin–orbit single point with a search for a lower electronic state in our DFT code, 2 runs (163 atoms): 13 to 32 s each on one H100."]}